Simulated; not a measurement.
{"formula": "MoN", "space_group": "P-6m2", "property": "dilute substitutional solute", "of": {"solute": "Cu"}, "method": {"name": "r²SCAN supercell, relaxed in a fixed cell and corrected for its strain", "program": "dft", "known_error": "In pure non-magnetic metals, plain r²SCAN missed 22 measured heats of solution by 0.13 eV on average and up to 0.5, 32 changes of volume by 0.6 Å³ and up to 3.8, with transition metals' the worst, and 18 bindings with a vacancy by 0.07 eV and up to 0.2, and all three heats at saturation were 0.3 to 0.7 eV too high; no compound was checked."}, "notes": ["One atom of Cu took the place of one of Mo or N in a supercell of 64 atoms that repeats every 9.5 Å, and the atoms were relaxed in the fixed cell. Each of two unlike sites was calculated."], "caution": "The crystal's structure or ground state is in some doubt; see the notes after the results.", "structure": {"cell": {"a": 2.862, "c": 2.84}, "sites": [["Mo", "1a", 0, 0, 0], ["N", "1d", "1/3", "2/3", 0.5]], "relaxed_in": "r²SCAN", "starting_structure": "a calculated one from the Open Quantum Materials Database"}, "values": {"replaces": "Mo", "heat_of_solution_from_its_element_eV": 0.56, "chemical_potential_of_the_replaced_atom_for_that_heat_from_its_element_eV": 0.0, "heat_of_solution_at_saturation_eV": 0.56, "change_of_volume_Å3_per_solute_atom": -1.1}, "ground_state": {"method": "r²SCAN", "program": "dft", "energy_above_hull_meV_per_atom": 140, "magnetic_order": "none"}, "notes_on_the_results": {"notes": ["Its heat of solution on Mo is 0.56 eV, counted from fcc Cu (space group Fm-3m). By these energies the host lies above a mixture of other phases, and so can't grow in equilibrium. The conditions that those would set stand in for its growth, with a chemical potential, counted from the element at 0 K, of 0.00 eV for Mo. The heat would be 1.62 eV on N. None of the compounds of Cu that were calculated would form first in that growth, so the heat at saturation is the same. The higher the heat at saturation, the less dissolves. The host lies 140 meV per atom above its competing phases of other formulas, and is taken as level with them for the chemical potentials, which is a convention: setting them by the host and some of those phases could move a heat by many times that much.", "With the Cu on Mo, relaxing moves the nearest atoms: 6 N by 0.08 Å outwards. The Cu stays on the site, and as nearest neighbours has 6 N at 2.26 Å. By the cell's stress and the host's bulk modulus, each atom of Cu would shrink the crystal by 1.1 Å³, or 11% of a mean atom's volume. The Cu has next to no moment.", "On N the Cu would change the volume by +8.2 Å³, and has 6 Mo at 2.33 Å.", "No site between the atoms was calculated. Each cell was relaxed again after the Cu had been pushed 0.3 Å off its place, so that no symmetry could hold it. That gained no more than 0.02 eV. A lower form may still have been missed. Zero-point motion and the entropy of vibrations are left out.", "The remaining notes are on the crystal's structure and ground state.", "Another structure of this formula, a measured one (COD 1532798) in space group P6_3mc, lies 107 meV per atom below the crystal."]}, "run_times": {"this_property": ["Choice of a supercell: 4 s on 16 vCPUs (AMD EPYC).", "r²SCAN single point (2 atoms, 6,912 k-points): 7 s on 4 vCPUs (Intel Xeon 6975P-C).", "r²SCAN single point, 2 runs (2 atoms, 6,912 k-points): 12 to 14 s each on 4 vCPUs (AMD EPYC).", "r²SCAN single point, 4 runs (64 atoms): from 36 s (3×3×3 k-mesh, spin-polarised) to 92 s (6×6×6 k-mesh) on 16 vCPUs (AMD EPYC), summing to 4.3 min.", "r²SCAN relaxation in a fixed cell, 6 runs (64 atoms, 3×3×3 k-mesh): from 35 s to 66 s (both of those: 6 steps) on 16 vCPUs (AMD EPYC), summing to 4.2 min.", "Together these used 2.3 vCPU-hours.", "Its runs, timed or not, include those on the perfect crystal, but not any shared ones behind its elements' energies and its competing phases."]}}